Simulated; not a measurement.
{"formula": "K2O2", "space_group": "Cmce", "property": "band gap", "method": {"name": "HSE06, without phonons or spin–orbit coupling, but for the values that name the coupling", "program": "dft"}, "notes": ["HSE06's band edges were sought on its k-mesh, at points where the ground state's bands lie at or near their edges, and where its own levels pointed to a narrower gap. So a place that symmetry doesn't fix is usually taken from those bands, and is only rough.", "Coordinates of k are in the reciprocal axes of the conventional cell."], "structure": {"cell": {"a": 6.694, "b": 6.961, "c": 6.45}, "sites": [["K", "8e", 0.25, 0.159, 0.25], ["O", "8f", 0, 0.0874, 0.5687]], "relaxed_in": "r²SCAN", "starting_structure": "a measured one from the Crystallography Open Database"}, "values": {"band_gap_eV": 4.12, "gap_type": "indirect", "valence_top_at": "zone-boundary point k = (0, 1, 0)", "conduction_bottom_at": "near k = (0, 0.31, 0)", "least_direct_gap_eV": 4.24, "least_direct_gap_at": "near k = (0, 0.31, 0)", "band_gap_with_spin_orbit_eV": 4.12}, "ground_state": {"method": "r²SCAN", "program": "dft", "energy_above_hull_meV_per_atom": 0, "band_gap_eV": 2.95, "magnetic_order": "none"}, "notes_on_the_results": {"notes": ["Spin–orbit coupling doesn't change the gap in r²SCAN on this structure, and so is taken not to change HSE06's."], "on_the_method": {"known_error": "In our tests on crystals other than halides to which it gave 4 to 6 eV, HSE06 missed 14 measured band gaps by 0.4 eV on average, nearly always too narrow, and 28 edges of absorption by as much, either way."}}, "run_times": {"this_property": ["HSE06 single point with band energies (8 atoms, 64 k-points, bands at 2 k-points): 12 s on 16 vCPUs (AMD EPYC).", "r²SCAN+SOC single point with band energies (8 atoms, 72 k-points, with a search for the band edges over many further k-points): 7 s on 16 vCPUs (AMD EPYC).", "Together these used 5.1 vCPU-minutes.", "Of these, the runs added for a study of the band edges with spin–orbit coupling (methods run: r²SCAN+SOC) used 1.9 vCPU-minutes.", "A calculation may also rest on runs that weren't added for it."]}}